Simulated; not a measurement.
{"formula": "SbS2", "space_group": "C2/m", "property": "dielectric response", "method": {"name": "r²SCAN perturbation theory for the field, and r²SCAN+rVV10 finite displacements for the vibrations, at 0 K", "program": "dft", "known_error": "In our tests against measurements, in r²SCAN, electronic permittivities of main-group and closed-shell compounds were typically 4% too high (65 crystals), and static ones over 40 were from 6 to 130% too high, the largest worst (8, mostly measured at room temperature)."}, "notes": ["In our tests on crystals that have gaps under 1.5 eV and no Pb or Bi, the electronic permittivity was up to 40% off.", "The indices and the reflectance, at normal incidence, hold well below the gap and above the vibrations, and the polarisability is by Clausius and Mossotti's relation. A single permittivity is a mean over directions, and the single index and the reflectance follow from the mean electronic permittivity. The principal indices are listed lowest first, and the birefringence is their spread.", "Tensors have x along a and y in the plane of a and b, and a Born tensor is that of the atom at its site's listed position, with a row for each direction of the field. An element's sites are numbered in the structure's order.", "The listed frequencies are harmonic, at Γ and transverse, with each degenerate set given once. Stability away from Γ wasn't calculated.", "The values leave out spin–orbit coupling.", "The remaining notes are on the crystal's structure and ground state.", "Without spin–orbit coupling, a narrow gap in r²SCAN+rVV10 of a compound of Sb, Te, Hg or Tl can be too wide as well as too narrow."], "caution": "Some of these results are doubtful; see the notes after them.", "structure": {"cell": {"a": 13.69, "b": 3.926, "c": 5.507, "beta": 109.3}, "sites": [["Sb", "4i", 0.1413, 0, 0.2554], ["S", "4i", 0.2185, 0, 0.7258], ["S", "4i", 0.4944, 0, 0.6824]], "relaxed_in": "r²SCAN+rVV10", "starting_structure": "a calculated one from the Alexandria database"}, "values": {"static_permittivity": 127, "electronic_permittivity": 11.9, "ionic_permittivity": 115, "refractive_index": 3.46, "principal_refractive_indices": [2.992, 3.494, 3.829], "birefringence": 0.836, "reflectance_below_the_gap": 0.304, "electronic_polarisability_Å3_per_formula_unit": 13.1, "static_permittivity_tensor": [[25.0, 0, 1.7], [0, 345, 0], [1.7, 0, 11.6]], "electronic_permittivity_tensor": [[12.1, 0, -0.61], [0, 14.7, 0], [-0.61, 0, 9.07]], "born_charges_e": [{"site": "Sb", "mean": 4.62, "tensor": [[4.54, 0, 1.1], [0, 6.45, 0], [-0.18, 0, 2.89]]}, {"site": "S1", "mean": -2.73, "tensor": [[-2.51, 0, -1.07], [0, -3.64, 0], [-0.09, 0, -2.03]]}, {"site": "S2", "mean": -1.9, "tensor": [[-2.02, 0, -0.03], [0, -2.81, 0], [0.27, 0, -0.86]]}], "infrared_active_frequencies_cm-1": [45, 116, 194, 194, 243, 314], "permittivity_that_each_adds": [110, 2.37, 0.22, 1.78, 0.44, 0.54], "other_optical_frequencies_cm-1": [46, 93, 141, 185, 206, 220, 241, 337, 479], "highest_polar_longitudinal_frequency_cm-1": 343}, "ground_state": {"method": "r²SCAN+rVV10", "program": "dft", "energy_above_hull_meV_per_atom": 27, "magnetic_order": "none"}, "notes_on_the_results": {"notes": ["Light that passes straight through the layers has indices of 3.471 and 3.829, which differ by 0.358. The least direct gap is only 0.92 eV in r²SCAN, whose gaps are usually too narrow, so the electronic permittivity and the figures that follow from it may be too large. In our tests r²SCAN's ε∞ was 7% above measurement in GaAs, but 29% in Cu₂O, whose band edge has d states.", "For a field straight across the layers the static permittivity is 11.6. Of the 115 that the ions add to the mean permittivity, 110 comes from the vibration at 45 cm⁻¹ (kinetic energy 66% S and 34% Sb). The polar vibrations' mean frequency, weighted by what each adds and taken over inverse squares, is 46 cm⁻¹.", "The lowest optical vibration's kinetic energy is 66% S and 34% Sb, and the highest one's 100% S.", "The structure's symmetry forbids piezoelectricity.", "The remaining notes are on the crystal's structure and ground state.", "Another structure of this formula, one built by analogy with a form of BiS₂, in space group C2/m too but with its atoms arranged differently, lies 20 meV per atom below the crystal."]}, "run_times": {"this_property": ["r²SCAN+rVV10 finite-difference Γ-point phonons with their ground state, 2 runs (6 atoms): 23 s (200 k-points) and 63 s (648 k-points) on 16 vCPUs (AMD EPYC).", "r²SCAN DFPT permittivity and Born charges with their ground state (6 atoms, 200 k-points, 968-point k-mesh for the density and further k-points of its own for the field's response): 39 s on 16 vCPUs (AMD EPYC).", "Together these used 33 vCPU-minutes."]}}